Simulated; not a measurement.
{"material": "amorphous Ga₂O₃", "defect": "Te in place of Ga", "method": "These results are calculated by density functional theory, in the hybrid HSE06 unless a key names another functional. The film is modelled by 6 periodic cells, with no surface, which were chosen from 8 for a low energy and a wide gap. First the learned potential PET-MAD-S 1.6 quenched them from the melt at about 50 K/ps, with springs to keep hot anions from pairing. r²SCAN then aged each by keeping whichever of over 100 local disturbances lowered it, and r²SCAN+rVV10 relaxed it to zero stress. Plain r²SCAN then relaxed its atoms once more. Each site is a random Ga atom of a cell. The film only relaxes about the defect, and isn't melted or annealed with it, so an impurity that was there during growth may be bonded otherwise. Our plane-wave PAW DFT code relaxed each charge at fixed volume and spin, first in r²SCAN (500 eV) from distorted starts and from the neighbouring charges' structures, and then in HSE06 (450 eV) from the best of those, at the k-point (¼, ¼, ¼), with Γ too for the band edges. Spin–orbit coupling and zero-point motion are left out. Charged cells have Kumagai and Oba's correction, and vertical levels that of Gake et al., both in our own code, with the film's dielectric constants from perturbation theory in r²SCAN, at Γ in one to three of its cells.", "known_error": "In our tests, mostly on vacancies, H and main-group guests in oxides and nitrides, a site's thermodynamic level in HSE06 moved by 0.05 eV in VASP at the same structures (root mean square), by 0.2 in a cell four times as large, and by 0.2 with 60% more starts, which moved a mean of six sites by 0.1. Most hardly moved, and a few by 1 eV or more. Those starts moved HSE06's vertical levels by 0.4 eV, and formation energies in both HSE06 and r²SCAN by 0.2, apart from two sites in Si₃N₄. Where we compared them, HSE06's gaps of such cells lay from about 1.5 eV under measured ones (SiO₂ and AlN) to about 1 over (Nb₂O₅), so whether a level near an edge is in a real film's gap isn't settled.", "check_against_measurements": "In HSE06, eleven vertical levels in amorphous oxides were 0.9 eV from measured absorption, photoemission and detrapping energies (root mean square), which misses our bar of 0.6, though an absorption also has the attraction that these leave out. The error in a change was 1.2 eV, against 2.1 for predicting none. HSE06's thermodynamic levels in two silicate glasses failed against redox potentials in melts: under 80% of pairs were in order, and changes were worse than predicting none. A melt compensates each charge and these cells don't, and the errors follow the defect's charge, by about 1 eV for each unit.", "definitions": "A level is the Fermi level at which two relaxed charges are equal in energy, whatever barrier lies between them. A vertical level keeps the atoms of its first charge, and has no attraction between electron and hole. Each method's edges are its own highest filled and lowest empty levels of the same cell with nothing added. They can be tail states, and they and the film's own traps can lie on the miscoordinated atoms that a fast quench leaves. U is the level at which a charge gains an electron less that at which it loses one. It is given only at sites where every carrier is on or beside the defect, and the spin on the Te changes in both steps with no bond between anions made or broken, so its mean needn't be the difference of the mean levels. A carrier counts as spread if under about half of it lies in a sphere of 15 atoms' volume. So small a cell can't hold a shallow, hydrogen-like state. A state with no unpaired electron is spin-restricted. Each method has its own state of each charge, which is the lowest that it found, except that one with a spread carrier has to be 0.7 eV lower to count, and one with a carrier trapped elsewhere 0.5 eV. Charges that weren't tried can be lower, as the film itself can trap further carriers. A bond is any contact within 0.45 Å of the covalent radii's sum that no third atom bridges at over 80°. Formation energies have the Fermi level at the method's own valence edge, and exchange atoms with trigonal Te and α-Ga. They leave out what the glass itself gained, where undoing the defect shows a gain. If the Te held all the change, its formal valence would be the charge plus 3. An atom's spin or share is that in its Voronoi cell.", "charges_tried": ["+3", "+2", "+1", "0"], "site": "1 of 6", "place_angstrom": [6.72, 6.31, 1.29], "bonds_of_the_Ga_that_was_there_in_r2scan": "O at 1.81, O at 1.83, O at 1.84, O at 1.93 Å", "the_host_cells_atoms_by_number_of_bonds_in_r2scan": {"Ga": {"4": 16, "5": 20, "6": 6}, "O": {"2": 1, "3": 50, "4": 12}}, "structure_before_relaxing_made_from_the_r2scan_host": {"lattice_angstrom": [[11.111, 0.098, 0.059], [0.102, 10.433, 0.263], [0.052, 0.265, 10.515]], "positions_angstrom": {"Ga1": [1.2, 8.9, 10.68], "Ga2": [4.69, 10.46, 4.02], "Ga3": [2.4, 1.36, 5.32], "Ga4": [0.75, 6.71, 3.29], "Ga5": [3.93, 7.1, 3.35], "Ga6": [7.64, 6.76, 4.57], "Ga7": [7.87, 10.58, 6.47], "Ga8": [4.87, 10.24, 7.3], "Ga9": [8.64, 5.41, 9.49], "Ga10": [9.61, 8.95, 4.11], "Ga11": [8.02, 1.93, 9.23], "Ga12": [0.39, 2.63, 6.72], "Ga13": [7.77, 4.08, 3.4], "Ga14": [0.97, 6.97, 7.98], "Ga15": [3.79, 9.96, 0.9], "Ga16": [10.51, 0.43, 1.22], "Ga17": [8.23, 3.24, 6.55], "Ga18": [3.12, 8.26, 6.11], "Ga19": [4.16, 3.68, 3.56], "Ga20": [2.59, 4.76, 1.36], "Ga21": [6.22, 7.37, 7.66], "Ga22": [4.3, 7.14, -0.04], "Ga23": [2.93, 4.66, 9.01], "Ga24": [0.08, 9.61, 6.34], "Ga25": [8.02, 1.29, 3.11], "Ga26": [6.53, 9.09, 2.54], "Ga27": [5.93, 2.19, 5.08], "Ga28": [11.17, 5.56, 0.23], "Ga29": [2.01, 1.66, 2.13], "Ga30": [10.14, 5.52, 5.84], "Ga31": [9.03, 7.78, 7.33], "Ga32": [10.0, 10.26, 9.36], "Ga33": [2.04, 0.91, 8.44], "Ga34": [4.84, 1.81, 9.4], "Ga35": [6.63, 9.51, 9.96], "Ga36": [2.34, 5.07, 5.67], "Ga37": [6.11, 4.3, 9.17], "Ga38": [0.19, 2.93, 9.98], "Ga39": [1.76, 9.59, 3.54], "Ga40": [5.45, 4.99, 6.27], "Ga41": [9.3, 7.79, 1.32], "O42": [0.67, 5.65, 4.84], "O43": [8.42, 4.74, 5.06], "O44": [9.87, 1.63, 9.94], "O45": [1.35, 1.06, 3.73], "O46": [4.57, 8.45, 7.22], "O47": [9.44, 6.3, 0.33], "O48": [6.98, 5.29, 10.53], "O49": [6.32, 3.35, 6.48], "O50": [10.19, 9.11, 7.94], "O51": [9.38, 10.47, 2.79], "O52": [3.31, 0.21, 2.27], "O53": [7.96, 6.62, 8.27], "O54": [5.05, 6.97, 1.65], "O55": [0.92, 10.22, 9.39], "O56": [5.86, 0.36, 5.68], "O57": [6.41, 2.52, 10.02], "O58": [6.35, 0.44, 2.95], "O59": [6.27, 6.57, 5.77], "O60": [1.62, 4.32, 10.32], "O61": [8.36, 1.51, 7.41], "O62": [7.78, 8.47, 3.81], "O63": [10.22, 7.58, 2.89], "O64": [8.16, 10.44, 9.82], "O65": [10.25, 4.5, 9.85], "O66": [0.38, 8.89, 4.62], "O67": [3.64, 5.74, 10.38], "O68": [8.52, 2.85, 2.34], "O69": [0.92, 5.52, 1.83], "O70": [4.03, 4.3, 5.38], "O71": [4.33, 3.49, 8.84], "O72": [3.28, 6.74, 5.17], "O73": [3.1, 8.75, 10.64], "O74": [2.18, 5.53, 7.55], "O75": [7.44, 8.9, 7.27], "O76": [5.54, 0.32, 8.58], "O77": [3.28, 0.93, 7.07], "O78": [2.23, 7.81, 2.95], "O79": [1.09, 9.78, 1.73], "O80": [7.93, 3.86, 8.5], "O81": [5.6, 9.77, 0.94], "O82": [10.49, 6.39, 7.51], "O83": [9.42, 10.05, 5.62], "O84": [0.97, 7.19, 9.83], "O85": [3.13, 3.08, 2.04], "O86": [3.21, 1.14, 9.99], "O87": [0.48, 1.89, 1.13], "O88": [9.24, 7.21, 5.5], "O89": [3.11, 9.82, 5.07], "O90": [5.81, 7.92, 9.49], "O91": [5.99, 3.47, 3.66], "O92": [4.11, 1.82, 4.41], "O93": [7.49, 8.07, 1.14], "O94": [7.46, 5.83, 2.9], "O95": [3.5, 5.32, 2.93], "O96": [1.15, 2.55, 8.43], "O97": [0.75, 0.82, 6.42], "O98": [10.28, 9.09, 0.47], "O99": [5.37, 5.64, 8.01], "O100": [1.76, 3.19, 5.65], "O101": [7.83, 1.84, 4.92], "O102": [1.56, 8.43, 7.06], "O103": [5.03, 8.63, 3.61], "O104": [10.06, 3.75, 6.6], "Te105": [6.72, 6.31, 1.29]}}, "gap_in_hse06_ev": 3.86, "gap_in_r2scan_ev": 2.68, "levels": [{"charges": "+3/+2", "above_valence_edge_in_hse06_ev": 2.03, "below_conduction_edge_in_hse06_ev": 1.84, "above_valence_edge_in_r2scan_ev": 1.09}, {"charges": "+2/+1", "above_valence_edge_in_hse06_ev": 0.89, "below_conduction_edge_in_hse06_ev": 2.98, "above_valence_edge_in_r2scan_ev": 0.07}, {"charges": "+1/0", "above_valence_edge_in_hse06_ev": 4.09, "below_conduction_edge_in_hse06_ev": -0.22, "above_valence_edge_in_r2scan_ev": 3.15, "notes_on_hse06": ["Here it lies above the conduction edge, so charge 0 is at best metastable."]}, {"charges": "+3/+1", "above_valence_edge_in_hse06_ev": 1.46, "below_conduction_edge_in_hse06_ev": 2.41, "above_valence_edge_in_r2scan_ev": 0.58}], "vertical_levels": [{"from_charge": "+2", "to_charge": "+3", "above_valence_edge_in_hse06_ev": 0.1, "below_conduction_edge_in_hse06_ev": 3.76}, {"from_charge": "+2", "to_charge": "+1", "above_valence_edge_in_hse06_ev": 2.83, "below_conduction_edge_in_hse06_ev": 1.04}, {"from_charge": "0", "to_charge": "+1", "above_valence_edge_in_hse06_ev": 1.69, "below_conduction_edge_in_hse06_ev": 2.18}], "u_by_charge_in_hse06_ev": {"+2": -1.14, "+1": 3.2}, "states_in_hse06": [{"charge": "+3", "unpaired_electrons": 0, "lowest_of_the_charges_tried_at_fermi_levels": "below 1.46 eV", "formation_energy_in_r2scan_ev": 0.47, "correction_included_in_hse06_ev": 1.61, "bonds_of_the_added_Te": "O at 1.81, O at 1.87, O at 1.88, O at 1.94, O at 1.96, O at 2.18 Å", "unpaired_electrons_tried_in_either_method": [0], "starts": {"HSE06": 1, "r²SCAN": 13}, "largest_force_ev_per_angstrom": 0.027, "relaxed_positions_of_atoms_that_moved_over_0.15_angstrom": {"Ga5": [3.9, 7.13, 3.55], "Ga9": [9.12, 5.41, 8.86], "Ga13": [7.75, 4.1, 3.15], "Ga17": [8.24, 3.07, 6.54], "Ga20": [2.77, 4.82, 1.4], "Ga28": [11.51, 5.44, 0.25], "Ga31": [8.9, 7.94, 7.22], "Ga37": [6.21, 4.25, 8.94], "O43": [8.51, 4.98, 4.64], "O47": [8.74, 6.36, 0.15], "O48": [6.5, 5.07, 10.59], "O53": [7.95, 6.61, 8.07], "O54": [5.27, 6.97, 1.47], "O57": [6.45, 2.51, 9.81], "O65": [10.28, 4.6, 10.09], "O69": [1.07, 5.53, 1.87], "O80": [8.1, 3.88, 8.44], "O82": [10.45, 6.07, 7.62], "O84": [0.82, 7.19, 9.85], "O90": [6.06, 7.78, 9.65], "O93": [7.56, 8.22, 1.2], "O94": [7.44, 5.83, 2.49], "O95": [3.76, 5.42, 2.87], "O96": [0.99, 2.55, 8.42], "O104": [9.97, 3.7, 6.35], "Te105": [6.91, 6.41, 0.78]}}, {"charge": "+2", "unpaired_electrons": 1, "carriers": "on or beside the defect", "formation_energy_in_r2scan_ev": 1.56, "correction_included_in_hse06_ev": 0.79, "bonds_of_the_added_Te": "O at 1.88, O at 1.89, O at 1.90, O at 2.07, O at 2.32 Å", "atoms_with_most_spin": [{"atom": "Te105", "spin": 0.27}, {"atom": "O48", "spin": 0.26, "from_the_added_atom_angstrom": 1.9, "bonds": "Ga at 1.87, Te at 1.88 Å"}, {"atom": "O93", "spin": 0.15, "from_the_added_atom_angstrom": 2.1, "bonds": "Ga at 1.84, Ga at 1.93, Te at 2.07 Å"}, {"atom": "O47", "spin": 0.12, "from_the_added_atom_angstrom": 2.3, "bonds": "Ga at 1.81, Ga at 1.91, Te at 2.32 Å"}], "unpaired_electrons_tried_in_either_method": [1], "starts": {"HSE06": 1, "r²SCAN": 14}, "largest_force_ev_per_angstrom": 0.048, "relaxed_positions_of_atoms_that_moved_over_0.15_angstrom": {"Ga5": [3.88, 7.13, 3.53], "Ga9": [9.17, 5.27, 8.7], "Ga13": [7.76, 4.08, 3.2], "Ga17": [8.21, 3.05, 6.49], "Ga28": [11.08, 5.58, 0.39], "Ga31": [8.9, 7.9, 7.33], "Ga37": [6.19, 4.24, 9.04], "Ga41": [9.41, 7.89, 1.45], "O43": [8.5, 4.95, 4.72], "O47": [9.33, 6.3, 0.59], "O48": [6.48, 4.88, 10.77], "O54": [5.36, 6.96, 1.46], "O57": [6.45, 2.46, 9.81], "O80": [8.02, 3.86, 8.37], "O82": [10.49, 6.07, 7.59], "O93": [7.62, 8.25, 1.18], "O94": [7.43, 5.82, 2.61], "O95": [3.68, 5.45, 2.82], "O104": [9.97, 3.69, 6.41], "Te105": [7.02, 6.3, 0.83]}}, {"charge": "+1", "unpaired_electrons": 0, "carriers": "on or beside the defect", "lowest_of_the_charges_tried_at_fermi_levels": "above 1.46 eV", "formation_energy_in_r2scan_ev": 1.63, "correction_included_in_hse06_ev": 0.29, "bonds_of_the_added_Te": "O at 1.88, O at 1.88, O at 1.89 Å", "unpaired_electrons_tried_in_either_method": [0, 2], "starts": {"HSE06": 1, "r²SCAN": 33}, "largest_force_ev_per_angstrom": 0.041, "relaxed_positions_of_atoms_that_moved_over_0.15_angstrom": {"Ga5": [3.81, 7.13, 3.53], "Ga7": [7.91, 10.48, 6.64], "Ga13": [7.88, 3.88, 3.52], "Ga37": [6.17, 4.22, 8.88], "O43": [8.54, 4.99, 4.86], "O48": [6.93, 5.31, 10.33], "O54": [5.38, 6.87, 1.48], "O56": [6.05, 0.51, 5.82], "O62": [7.76, 8.31, 3.73], "O64": [8.19, 10.44, 9.63], "O68": [8.29, 2.78, 2.15], "O83": [9.33, 10.16, 5.55], "O85": [3.01, 3.17, 2.19], "O93": [7.56, 8.42, 1.07], "O94": [7.42, 5.58, 2.63], "O95": [3.7, 5.41, 2.86], "O101": [7.89, 2.23, 4.74], "O103": [4.94, 8.59, 3.47], "Te105": [6.01, 5.1, 1.49]}}, {"charge": "0", "unpaired_electrons": 1, "carriers": "on or beside the defect", "formation_energy_in_r2scan_ev": 4.78, "bonds_of_the_added_Te": "O at 1.89, O at 1.90, O at 2.46 Å", "atoms_with_most_spin": [{"atom": "Te105", "spin": 0.56}, {"atom": "O94", "spin": 0.16, "from_the_added_atom_angstrom": 2.5, "bonds": "Ga at 1.84, Ga at 1.84, Te at 2.46 Å"}], "other_minima": [{"uncorrected_energy_over_this_in_hse06_ev": 0.1, "unpaired_electrons": 1}], "unpaired_electrons_tried_in_either_method": [1], "starts": {"HSE06": 2, "r²SCAN": 16}, "largest_force_ev_per_angstrom": 0.022, "relaxed_positions_of_atoms_that_moved_over_0.15_angstrom": {"Ga5": [3.83, 7.14, 3.5], "Ga6": [7.64, 6.94, 4.53], "Ga13": [7.84, 4.15, 3.56], "Ga37": [6.16, 4.18, 8.78], "Ga40": [5.46, 5.03, 6.12], "O43": [8.47, 4.61, 5.23], "O48": [6.88, 5.31, 10.19], "O54": [5.41, 6.79, 1.44], "O62": [7.76, 8.64, 3.84], "O64": [8.21, 10.43, 9.64], "O68": [8.32, 2.94, 2.32], "O85": [3.02, 3.18, 2.18], "O90": [5.82, 8.02, 9.36], "O91": [5.97, 3.63, 3.86], "O93": [7.57, 8.44, 1.09], "O94": [7.67, 5.9, 3.02], "O95": [3.71, 5.41, 2.84], "O103": [4.98, 8.59, 3.46], "Te105": [6.05, 5.01, 1.39]}}]}